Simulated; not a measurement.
{"formula": "TaNi4P2", "space_group": "P4_2/mnm", "property": "relaxed structure and formation energy", "method": {"name": "r²SCAN", "program": "dft", "known_error": "On compounds other than oxides and halides in our tests, it missed measured formation enthalpies by 0.06 eV per atom and volumes by 1.6% on average. Its competing phases and elements may have used any of our builds. Put on one zero, their energies agreed within 0.13 meV per atom in nine of ten, but about one magnetic run in fifty ended in another state."}, "notes": ["A learned potential took the relaxation's first steps, and DFT finished it. No distortion of lower symmetry was looked for, except any that an order of spins or orbitals brings, so the crystal may be unstable against one.", "The values with spin–orbit coupling rest on a further run, with no atom moved. All the others leave it out.", "The hull is built from a list of measured and predicted phases of these elements, in the same method. Most of those were relaxed by a learned potential and then loosely by DFT, which in a few left the potential's cell as it was.", "In our tests the cohesive energies of 22 transition metals missed by 0.4 eV per atom on average, and a compound carries its elements' errors in proportion.", "The states at the Fermi level are averaged over about 0.1 eV.", "The formation energy is relative to bcc Ta, ferromagnetic fcc Ni and black P (measured enthalpies usually start from red P or else from white P, which lies higher).", "Our list of phases has no other structure of this formula, so none was compared."], "values": {"formation_energy_eV_per_atom": -0.601, "energy_above_hull_meV_per_atom": 2, "cohesive_energy_eV_per_atom": 5.36, "band_gap_eV": 0.0, "states_at_fermi_level_per_eV_per_atom": 0.62, "unenhanced_sommerfeld_coefficient_mJ_per_K2_per_mol_of_atoms": 1.46, "density_g_per_cm3": 9.85, "volume_Å3_per_atom": 11.51, "magnetic_order": "none", "formation_energy_with_spin_orbit_eV_per_atom": -0.598, "band_gap_with_spin_orbit_eV": 0.0, "states_at_fermi_level_with_spin_orbit_per_eV_per_atom": 0.62, "dimensions_of_bonding": 3, "is_polar": false, "nearest_neighbours_Å": {"Ni–P": 2.18, "Ta–P": 2.67}, "neighbours": {"Ta": "6 P (2 at 2.67 and 4 at 2.75 Å), 12 Ni (8 at 2.89 and 4 at 3.07 Å) and 2 Ta at 3.50 Å [TaP₆ octahedron, angles 79 to 101°]", "Ni": "3 P (1 at 2.18 and 2 at 2.23 Å), 6 Ni (1 at 2.38, 4 at 2.52 and 1 at 2.56 Å) and 3 Ta (2 at 2.89 and 1 at 3.07 Å)", "P": "6 Ni (2 at 2.18 and 4 at 2.23 Å) and 3 Ta (1 at 2.67 and 2 at 2.75 Å)"}, "lowest_mixture_of_other_formulas": [{"formula": "Ta5Ni4P4", "space_group": "I4/m", "share_of_atoms": 0.371, "formation_energy_eV_per_atom": -0.843, "structure_is_from": "the Materials Project"}, {"formula": "Ni12P5", "space_group": "I4/m", "share_of_atoms": 0.324, "formation_energy_eV_per_atom": -0.485, "structure_is_from": "the Materials Project"}, {"formula": "Ni3P", "space_group": "I-4", "share_of_atoms": 0.305, "formation_energy_eV_per_atom": -0.438, "structure_is_from": "the Materials Project"}], "energy_above_that_mixture_meV_per_atom": 2}, "structure": {"cell": {"a": 6.782, "c": 3.502}, "sites": [["Ta", "2a", 0, 0, 0], ["Ni", "8i", 0.1705, 0.5809, 0], ["P", "4f", 0.2783, 0.2783, 0]], "relaxed_in": "r²SCAN", "before_relaxation": {"source": "a calculated one, made by putting other elements into a structure from the Materials Project or the Crystallography Open Database and relaxing it with the learned potential PET-OMat", "space_group": "P4_2/mnm", "cell": {"a": 6.843, "c": 3.525}, "sites": [["Ta", "2a", 0, 0, 0], ["Ni", "8i", 0.1705, 0.5815, 0], ["P", "4f", 0.2799, 0.2799, 0]]}}, "notes_on_the_results": {"notes": ["Through its 6 P, Ta shares edges with 2 Ta and 12 Ni, and corners with 8 Ta (Ta–P–Ta 141°) and 12 Ni. Through its 3 P, Ni shares edges with 3 Ta and 1 Ni, and corners with 3 Ta and 13 Ni (Ni–P–Ni 70 to 143°).", "The relaxed crystal is itself among the listed phases, one from Alexandria.", "No lower state came from starting with parallel or opposed spins."]}, "run_times": {"relaxation_and_ground_state": ["The learned potential PET-OMat, first guess at the structure, which DFT may not use (14 atoms): 8 s on 4 vCPUs (Intel Xeon).", "r²SCAN single point, 11 runs (14 atoms): from 9 s (192 k-points, light settings) to 38 s (192 k-points, spin-polarised, light settings) on 4 vCPUs (AMD EPYC), summing to 4.0 min.", "r²SCAN single point (28 atoms, 96 k-points, spin-polarised, light settings): 24 s on 16 vCPUs (AMD EPYC).", "r²SCAN relaxation (14 atoms, 224 k-points, 6 steps): 10 s on 16 vCPUs (AMD EPYC).", "r²SCAN single point with band energies (14 atoms, 256 k-points, bands at 158 k-points): 10 s on 16 vCPUs (AMD EPYC).", "r²SCAN single point with density of states (14 atoms, 108 k-points, 864-point k-mesh for the density of states): 19 s on 4 vCPUs (AMD EPYC).", "r²SCAN+SOC single point with density of states (14 atoms, 108 k-points, 864-point k-mesh for the density of states): 29 s on 16 vCPUs (AMD EPYC).", "Together these used 37 vCPU-minutes."]}}